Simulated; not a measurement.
{"formula": "Rb2Si4O9", "space_group": "P6_3/m", "property": "lattice thermal conductivity", "of": {"temperature_K": 600}, "method": {"name": "the phonons' Boltzmann equation with three-phonon, four-phonon and isotope scattering, and wave-like tunnelling between branches, on forces from r²SCAN", "program": "The DFT code, phono3py 4.13 and FourPhonon 1.3, with our own scripts for the force constants", "known_error": "In our test of r²SCAN near 300 K on 44 crystals that are bonded in three dimensions, it lay typically 13% above single crystals' measured values and 50% above polycrystals', and one in ten was off by a factor of 2."}, "notes": ["The crystal is taken as perfectly ordered, and any mixing of its elements on one kind of site, as in a solid solution, would usually lower the conductivity, and greatly if their masses differ widely.", "The conductivity is a mean over directions, for the perfect lattice as it is at 0 K, whether or not that survives to this temperature.", "The force constants were fitted to the forces in 48 randomly displaced supercells, with Born charges found by perturbation theory with r²SCAN.", "The strongest bonds set the cubic forces' share, which says little of a loosely held atom.", "The carriers' medians are weighted by the heat that each mode carries, and that of the free path needn't be the product of the other two. These medians follow whichever modes still carry the heat, so more scattering can raise them.", "Branches are counted from the lowest at each wavevector.", "The phonons' mesh has 245 wavevectors, and a listed mode's share of the heat is that of all its equivalent wavevectors together. The modes nearest Γ also stand for the longer waves that the mesh misses, so their shares, and those of the lowest frequencies, depend on the mesh.", "Tunnelling between branches is in the conductivity, and is left out of the shares of the heat and of the medians.", "An element's sites are numbered in the order in which the structure lists them.", "Wavevectors q are in the reciprocal axes of the conventional cell.", "The remaining notes are on the crystal's structure and ground state.", "The gap in r²SCAN is typically 20 to 30% too narrow, by our tests."], "caution": "The crystal's structure or ground state is in some doubt; see the notes after the results.", "values": {"conductivity_W_per_m_K": 3.1, "conductivity_by_axis_W_per_m_K": {"a": 2.5, "b": 2.5, "c": 4.4}, "isotopically_pure_conductivity_W_per_m_K": 3.2, "conductivity_in_100_nm_grains_W_per_m_K": 2.8, "conductivity_by_axis_within_one_100_nm_grain_W_per_m_K": {"a": 2.2, "b": 2.2, "c": 4.0}, "frequency_below_which_heat_is_carried_in_100_nm_grains_cm-1": {"50%": 137, "90%": 488}, "percent_of_heat_by_the_lowest_three_branches_in_100_nm_grains": 40, "lattice_thermal_diffusivity_mm2_per_s": 1.1, "isochoric_heat_capacity_MJ_per_m3_K": 2.86, "heat_carriers": {"median_free_path_nm": 3.0, "median_speed_km_per_s": 3.0, "median_lifetime_ps": 2.0, "percent_of_heat_capacity_that_carries_half_the_heat": 2.3}, "frequency_below_which_heat_is_carried_cm-1": {"50%": 89, "90%": 460}, "percent_of_heat_by_frequency_cm-1": {"0 to 100": 51, "100 to 200": 17, "200 to 300": 10, "300 to 400": 8, "400 to 500": 6, "500 to 600": 3, "600 to 700": 1, "over 700": 4}, "percent_of_heat_by_branch": {"1": 13, "2": 20, "3": 15, "4": 0, "5": 1, "6": 0, "7 to 90": 50}, "modes_that_carry_the_most_heat": [{"branch": 3, "at": "q = (1/7, 0, 0)", "equivalent_wavevectors": 6, "frequency_cm-1": 55, "speed_km_per_s": 6.2, "lifetime_ps": 7.7, "percent_of_heat": 6.7}, {"branch": 2, "at": "q = (1/7, 0, 1/5)", "equivalent_wavevectors": 12, "frequency_cm-1": 47, "speed_km_per_s": 3.9, "lifetime_ps": 12, "percent_of_heat": 6.5}, {"branch": 2, "at": "q = (1/7, 0, 0)", "equivalent_wavevectors": 6, "frequency_cm-1": 36, "speed_km_per_s": 4.0, "lifetime_ps": 14, "percent_of_heat": 5.3}, {"branch": 3, "at": "q = (1/7, 0, 1/5)", "equivalent_wavevectors": 12, "frequency_cm-1": 72, "speed_km_per_s": 5.3, "lifetime_ps": 4.0, "percent_of_heat": 4.2}, {"branch": 3, "at": "q = (0, 0, 1/5)", "equivalent_wavevectors": 2, "frequency_cm-1": 56, "speed_km_per_s": 6.9, "lifetime_ps": 11, "percent_of_heat": 3.7}, {"branch": 1, "at": "q = (1/7, 0, 1/5)", "equivalent_wavevectors": 12, "frequency_cm-1": 44, "speed_km_per_s": 3.6, "lifetime_ps": 7.3, "percent_of_heat": 3.7}, {"branch": 1, "at": "q = (1/7, 0, 0)", "equivalent_wavevectors": 6, "frequency_cm-1": 32, "speed_km_per_s": 3.7, "lifetime_ps": 6.6, "percent_of_heat": 2.1}, {"branch": 2, "at": "q = (1/7, 1/7, 1/5)", "equivalent_wavevectors": 12, "frequency_cm-1": 64, "speed_km_per_s": 3.1, "lifetime_ps": 5.8, "percent_of_heat": 1.7}], "heat_capacity_weighted_anharmonic_linewidth_percent_of_frequency": 2.9, "cubic_forces_at_classical_thermal_displacements_percent_of_harmonic": 19, "four_phonon_percent_of_heat_carrying_phonons_scattering": 13, "tunnelling_percent_of_conductivity": 29}, "structure": {"cell": {"a": 6.741, "c": 9.555}, "sites": [["Rb", "4f", "1/3", "2/3", 0.0591], ["Si", "2b", 0, 0, 0], ["Si", "6h", 0.3671, 0.1406, 0.25], ["O", "6h", 0.5009, 0.4232, 0.25], ["O", "12i", 0.0376, 0.8038, 0.6065]], "relaxed_in": "r²SCAN", "starting_structure": "a calculated one from the Materials Cloud three-dimensional crystals database, as copied in the data set Massive Atomic Diversity"}, "ground_state": {"method": "r²SCAN", "program": "dft", "energy_above_hull_meV_per_atom": 6, "magnetic_order": "none"}, "notes_on_the_results": {"notes": ["The conductivity would be 12% higher without four-phonon scattering, and unchanged in the relaxation-time approximation.", "Our own correction for the longest sound waves, which phono3py's mesh samples poorly, gives 10% of the conductivity.", "The grains' walls are taken to scatter every phonon. The conductivity in grains includes 0.90 W/(m K) of tunnelling, which was calculated again with the walls' scattering added to the modes' widths. The values by axis within one grain include tunnelling.", "Tunnelling isn't calculated again for the mean values without four-phonon scattering and with one isotope of each element, but is held at 0.90 W/(m K).", "By the fitted force constants, the lowest optical mode at Γ is 83 cm⁻¹, moving the atoms mostly perpendicular to c, with 99% of its kinetic energy on Rb; and the lowest mode of the waves that double the cell, at A, is 67 cm⁻¹, moving the atoms mostly perpendicular to c, with 73% of its kinetic energy on Rb, 16% on O (10% on O2) and 12% on Si. A mode can be low because its atoms are heavy, so these shares needn't show which atom is held most loosely.", "A separate calculation of its harmonic spectrum, by frozen waves, found no imaginary mode at its own wavevectors.", "The remaining notes are on the crystal's structure and ground state.", "The crystal lies 6 meV per atom above another structure of this formula, one built by analogy with a form of K₂Si₄O₉, in space group P-1."]}, "run_times": {"this_property": ["Drawing of randomly displaced supercells: 2 s on 4 vCPUs (AMD EPYC).", "r²SCAN single point, 42 runs: from 7 s (120 atoms, 2 k-points) to 29 s (150 atoms, 6 k-points) on 16 vCPUs (AMD EPYC), summing to 8.4 min.", "r²SCAN single point, 10 runs: from 12 s (90 atoms, 1 k-point) to 22 s (90 atoms, 2 k-points) on 4 vCPUs (AMD EPYC), summing to 2.9 min.", "r²SCAN DFPT permittivity and Born charges with their ground state (30 atoms, 48 k-points, further k-points of its own for the field's response): 15 s on 16 vCPUs (AMD EPYC).", "phono3py and FourPhonon, phonon Boltzmann transport with three-phonon scattering and randomly sampled four-phonon processes, after a fit of force constants to given forces (30 atoms, 245 three-phonon q-points): 7.8 min on 16 vCPUs (AMD EPYC).", "Together these used 4.6 vCPU-hours."]}}